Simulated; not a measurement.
{"formula": "BaNp(PO4)2", "space_group": "C2/c", "property": "electronic permittivity and Born charges", "method": {"name": "HSE06 perturbation theory, with the ions held, on the structure from r²SCAN, in its magnetic order", "program": "dft", "known_error": "In our tests of HSE06 on 15 magnetic insulators, beside four in which it gave no value or didn't finish, the electronic permittivity was typically 6% from the measured one, and no crystal's mean error was much over 10%, except in two compounds of Eu, whose values were 20 and 51% too high."}, "notes": ["The indices and the reflectance, at normal incidence, hold well below the gap and above the vibrations, and the polarisability is by Clausius and Mossotti's relation. A single permittivity is a mean over directions, and the single index and the reflectance follow from the mean electronic permittivity. The principal indices are listed lowest first, and the birefringence is their spread.", "Tensors have x along a and y in the plane of a and b, and a Born tensor is that of the atom at its site's listed position, with a row for each direction of the field. An element's sites are numbered in the structure's order.", "The structure's stability wasn't tested in HSE06.", "The values leave out spin–orbit coupling.", "The remaining notes are on the crystal's structure and ground state.", "A partly filled 5f shell has several states in r²SCAN, and a calculation can end in one that is up to 0.1 eV per atom above the lowest, with another gap and another ranking of the magnetic orders.", "The ground state's moments on neptunium are the spins alone, without the orbital moments that spin–orbit coupling brings. The real moments on neptunium, and their order, may be quite different, or they may vanish.", "r²SCAN puts the filled 5f levels of neptunium too high and the empty ones too low, so the real gap may be much wider than r²SCAN's, as it was by 1.5 to 2 eV in our tests of three dioxides.", "With spin–orbit coupling a gap in r²SCAN is usually too narrow, so it needn't be nearer the real one than the gap without.", "r²SCAN can choose the wrong magnetic order, or give one to a crystal that really has none."], "caution": "The crystal's structure or ground state is in some doubt; see the notes after the results.", "values": {"electronic_permittivity": 3.23, "refractive_index": 1.8, "principal_refractive_indices": [1.719, 1.83, 1.843], "birefringence": 0.124, "reflectance_below_the_gap": 0.081, "electronic_polarisability_Å3_per_formula_unit": 16.1, "electronic_permittivity_tensor": [[2.98, 0, -0.09], [0, 3.4, 0], [-0.09, 0, 3.33]], "born_charges_e": [{"site": "Ba", "mean": 2.88, "tensor": [[3.55, 0.06, 0.18], [0.05, 2.51, 0.02], [0.25, 0.03, 2.59]]}, {"site": "Np", "mean": 5.18, "tensor": [[4.02, 0, -0.27], [0, 5.89, 0], [-0.17, 0, 5.65]]}, {"site": "P", "mean": 3.59, "tensor": [[2.57, 0.06, -0.36], [0.39, 4.28, 0.25], [-0.6, -0.06, 3.93]]}, {"site": "O1", "mean": -1.78, "tensor": [[-1.86, 0.24, -0.02], [0.38, -1.84, -0.32], [0.03, -0.36, -1.63]]}, {"site": "O2", "mean": -2.05, "tensor": [[-1.41, -0.39, 0.26], [-0.56, -3.12, 0.76], [0.42, 0.75, -1.61]]}, {"site": "O3", "mean": -1.97, "tensor": [[-1.37, -0.16, 0.17], [-0.24, -1.45, -0.24], [0.04, -0.16, -3.09]]}, {"site": "O4", "mean": -1.84, "tensor": [[-1.71, -0.07, 0.01], [-0.16, -2.07, 0.39], [0.08, 0.44, -1.73]]}]}, "structure": {"cell": {"a": 12.659, "b": 5.401, "c": 9.46, "beta": 102.44}, "sites": [["Ba", "4c", 0.25, 0.25, 0], ["Np", "4e", 0, 0.1855, 0.25], ["P", "8f", 0.0874, 0.2615, 0.6107], ["O", "8f", 0.0316, 0.1858, 0.9099], ["O", "8f", 0.1089, 0.4843, 0.1849], ["O", "8f", 0.1218, 0.2809, 0.4639], ["O", "8f", 0.1508, 0.0521, 0.7034]], "relaxed_in": "r²SCAN", "starting_structure": "a calculated one from the Materials Project"}, "ground_state": {"method": "r²SCAN", "program": "dft", "energy_above_hull_meV_per_atom": 0, "magnetic_order": "antiferromagnetic", "kind_of_order_is_decided_in_this_method": false}, "notes_on_the_results": {"notes": ["The remaining notes are on the crystal's structure and ground state.", "The magnetic order is undecided, since the lowest states are too close to rank with confidence.", "The gap depends on the order: in r²SCAN and on the same k-points, another state, with a net moment of 3.0 μB per formula unit, has a gap that is 0.12 eV narrower."]}, "run_times": {"this_property": ["HSE06 single point (24 atoms, 16 k-points, spin-polarised): 4.9 min on 16 vCPUs (AMD EPYC).", "HSE06 DFPT permittivity and Born charges with their ground state (24 atoms, 16 k-points, spin-polarised): 29 min on 32 vCPUs (AMD EPYC).", "Together these used 17 vCPU-hours."]}}